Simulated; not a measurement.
{"step": "SiHCl3* → SiCl3* + H*", "covered_by": "I*, 7 in the cell, or 5.6 a nm²", "face": "tetragonal MoSi₂(112)", "about": "Part of a network of reactions for the thermal atomic layer deposition of MoSi2 on itself. The slab was cut from the crystal at rev-vdW-DF2's lattice (a = 3.215, c = 7.867 Å), and is 8.3 Å thick, with its lowest 57% of atoms held and Si outermost. In rev-vdW-DF2 it had the lowest surface energy of 19 endings of 9 low-index faces that aren't polar, each in its smallest cell, at chemical potentials midway between those of the film's equilibria with its two neighbouring solids. In rev-vdW-DF2's tests of this slab with Cl, CO and an adatom, a finer k-mesh than the energies' moved an energy of adsorption by up to 0.02 eV (1.8%), a wider cell (where the site was the same) by 0.03 eV (2.3%), and more held layers by 0.09 eV (7.4%), where the percentages are of those energies' mean size. Its outer atoms shift off their symmetric places, in patterns that lie within 0.02 eV a cell of one another. The film is taken to be this form of the crystal, though it may grow in another, or be amorphous.", "method": "Plane-wave PAW DFT in our DFT code. rev-vdW-DF2 made the structures and vibrations, from starts that learned potentials proposed, and r²SCAN+rVV10, optB88-vdW and RPBE are single points on those structures. optB88-vdW is close kin to rev-vdW-DF2, so their agreement shows little. RPBE has no dispersion, so it binds large fragments too weakly, to the slab and to each other. A star marks what is adsorbed. Energies are electronic, with no zero-point energy unless they say so. PET-MAD ran with D3 dispersion. The slab is Mo24Si60, with its lowest 48 atoms held, in a cell of 1.24 nm² by 27.5 Å, with a dipole correction. Its k-mesh is 2×2 shifted for structures and 3×3 for energies, which are extrapolated from a Gaussian smearing of 0.2 eV. Each energy had a search for lower electronic states. rev-vdW-DF2's also tested for a magnet, and the other methods have spin only where it found one. In a bond or a structure the slab's atoms are marked (s) and the layer's (l), and z is from the slab's highest atom under the layer alone. Atoms count as bonded within 1.22 times the sum of their covalent radii plus 0.1 Å, and hollows of different stacking aren't told apart. Wavenumbers are with the slab held still, so by the reduced mass the stretch of a bond to one of its atoms is too low, by up to about half where that atom is much the lighter. The layer is held still too, so the stretch of a heavy atom's bond to one of its light atoms can be several times too low. The layer's copies are spectators, and whatever the equation names is added to them. Every structure has that same count, which stay whole on the slab but are arranged anew, and its energy is taken against the layer alone, as its own search arranged it, which needn't be the lowest way. What is added can squeeze the spectators into the rest of a small cell, which can cost more than on a wide face at this coverage. Only a metal atom that is added, bare or in a complex, may bond to spectators, and not if one of its ligands is their like. Any other bond to one counts as another species, and so as another step. Whether such a layer would form, or last at a process's temperature, isn't tested here. Each reactant and product is at its lowest found, in a cell of its own with the whole layer. But SiHCl3* was sought by landing the free molecule, so a lower form may lie behind a barrier. A path may pass through such a form, and the values still count from the given one.", "the_layer_alone_in_rev-vdW-DF2": {"copies_by_their_bonds": {"I to 1 Si": 6, "I to 1 Mo and 2 Si": 1}, "it_rebuilds_the_face": "It moves atoms of the slab by up to about 1.0 Å."}, "search": "The learned potential PET-MAD began 18 scans and 40 guesses with the bonds half made, tried tops in 112 further arrangements of the spectators, and refined the lowest. DFT tried 2 of its lowest paths, and a lower one may exist. Moves between sites, of the spectators too, are taken to be faster than the step.", "known_errors": ["Against 15 barriers of small molecules on Ru, Rh, Ir and NiAl, derived from measurements (three are those of functionals that match molecular beams, one of them RPBE), the mean absolute error was 0.41 eV (46% of the mean size) in rev-vdW-DF2, 0.50 (55%) in r²SCAN+rVV10, 0.35 (39%) in optB88-vdW and 0.16 (18%) in RPBE. On average rev-vdW-DF2 put the 7 from the gas 0.56 eV (77%) too low, the 5 splittings on the surface 0.29 eV (31%) too low and the 3 recombinations 0.28 eV (22%) too high. In rev-vdW-DF2, 29 differences between them of over 0.2 eV (0.87 on average) were 58% off, and 86% had the right sign. So rev-vdW-DF2 missed our pass mark (0.2 eV and 25%, with differences under 50% off and 85% right in sign). RPBE met it. Trends between faces are barely tested. No measured case had a halogen, a precursor or a large ligand, or was on Mo or a silicide.", "That check is of clean faces. Among spectators only two values were checked, water's binding among O on Ru and CO's barrier to burning among O on Rh (with 0.44 of a layer, against the measured 0.5), and the mean absolute error was 0.18 eV (20% of the mean size) in rev-vdW-DF2, 0.33 (37%) in r²SCAN+rVV10, 0.18 (21%) in optB88-vdW and 0.27 (30%) in RPBE. These are too few for a pass.", "A lower arrangement may exist. A fragment that is no step's reactant has seldom had such a start.", "Of 161 random states and tops on covered faces, a search twice as long from another seed found one lower by over 0.1 eV for 29 (18%), by 1.12 eV at most, and only a higher one for 25. It found one for 1 of the 2 that had none.", "In 14 random cases with no spin in the narrower cells, VASP's r²SCAN+rVV10 gave the saddles' heights over their two ends within 0.008 eV of this program's on average (1.0% of their mean size), and 0.04 eV at worst."], "outcome": "The top is a saddle that was converged on DFT's forces, with a negative curvature along its mode. DFT relaxations from its two sides gave the structures before and after it. Those could stop at 0.05 eV/Å, so either may be a shelf and no true minimum.", "top_above_the_reactants_eV": {"covered": {"r²SCAN+rVV10": 2.41, "optB88-vdW": 2.25, "RPBE": 3.43}, "clean": {"rev-vdW-DF2": 0.5, "r²SCAN+rVV10": 0.59, "optB88-vdW": 0.55, "RPBE": 0.67}}, "top_above_the_free_molecule_eV": {"covered": {"r²SCAN+rVV10": 1.88, "optB88-vdW": 1.8, "RPBE": 3.71, "signs": "agree"}, "clean": {"rev-vdW-DF2": 0.1, "r²SCAN+rVV10": 0.18, "optB88-vdW": 0.05, "RPBE": 0.9}}, "rise_of_the_top_from_the_clean_face_eV": {"r²SCAN+rVV10": 1.7, "optB88-vdW": 1.75, "RPBE": 2.81, "signs": "agree"}, "rates": {"about": "By transition-state theory, at kT/h over the highest in free energy of the top and the two sides, with no tunnelling, diffusion or count of equivalent paths. Where two fragments meet, a constant is per site, and is to be multiplied by both coverages. The adsorbate's atoms vibrate harmonically on a rigid slab, with imaginary modes and those under 50 cm⁻¹ raised to that, which understates the entropy of what is loosely bound. They leave out the layer's own vibrations and the entropy of its arrangements. The products apart have no energy here, so no rise to them is counted.", "°C": [200, 300, 400], "forward": {"rev-vdW-DF2_zero_point_change_to_the_top_eV": -0.1, "rev-vdW-DF2_prefactor_over_the_top_at_300_°C_per_s": "1.3e+12", "log10_rate_constant_per_s": {"rev-vdW-DF2": [-10.1, -6.2, -3.4], "r²SCAN+rVV10": [-12.5, -8.2, -5.1], "optB88-vdW": [-10.8, -6.8, -3.9], "RPBE": [-23.5, -17.2, -12.8], "range": [13.4, 11.0, 9.4], "range_without_RPBE": [2.4, 2.0, 1.7]}}, "from_the_gas": {"about": "Of an ideal gas that is trapped at every collision, and then either leaves or takes this step, on 15 sites a nm². It assumes a free way to where the path begins, which may be a ready hole in the layer, so the real chance may be orders of magnitude lower.", "collisions_per_site_and_s_at_10_Pa": [6900.0, 6300.0, 5800.0], "log10_chance_per_collision_if_the_way_in_is_free": {"rev-vdW-DF2": [-22.7, -19.3, -16.8], "r²SCAN+rVV10": [-23.5, -19.9, -17.3], "optB88-vdW": [-22.6, -19.2, -16.7], "RPBE": [-42.9, -36.0, -31.0], "range": [20.3, 16.8, 14.3], "range_without_RPBE": [0.9, 0.7, 0.6]}}}, "in_rev-vdW-DF2": {"apart": {"SiHCl3*": "it lies clear of the slab", "H*": "H to 1 Mo and 1 Si"}, "along_the_path": {"before": {"eV_against_the_top_on_the_structures_mesh": -1.62, "parting_Si2–H3_Å": 1.48, "bonded": "it lies clear of the slab"}, "top": {"eV_against_the_top_on_the_structures_mesh": 0.0, "parting_Si2–H3_Å": 2.16, "bonded": "Si to 1 Si; H to 1 Si"}, "after": {"eV_against_the_top_on_the_structures_mesh": -1.2, "parting_Si2–H3_Å": 3.06, "bonded": "Si to 1 Si; H to 1 Mo and 1 Si"}}, "at_the_top": {"bonds_to_the_slab_Å": {"Si2–Si(s)": [2.85], "H3–Si(s)": [1.58]}, "own_bonds_Å": {"Cl1–Si2": 2.09, "Si2–Cl4": 2.09, "Si2–Cl5": 2.1}, "bader_charge_e": -0.64, "bader_charges_e": {"Cl1": -0.72, "Si2": 2.03, "H3": -0.49, "Cl4": -0.71, "Cl5": -0.74}, "work_function_eV": {"the_layer_alone": 5.22, "with_it": 5.18}, "wavenumbers_cm-1": "979i 48 51 75 88 96 124 167 184 232 407 485 496 533 1657", "to_the_nearest_spectators_Å": ["Si2–I(l) 3.30", "Cl5–I(l) 3.36", "Si2–I(l) 3.51"], "structure_Å": "Cl1 0.00 0.00 2.53; Si2 -0.47 2.03 2.44; H3 0.26 3.17 0.76; Cl4 0.02 2.72 4.35; Cl5 -2.56 2.22 2.45; Si(s) -0.15 2.16 -0.38; I(l) 2.74 2.74 2.21; I(l) -3.48 -1.01 2.30; I(l) -1.31 5.45 2.28"}}, "notes": ["In RPBE the reactant lies above the free molecule at this structure, so barriers and rates from that state mean little there."], "notes_on_the_results": {"doubts": ["SiHCl3*, with the layer, moves an atom of the slab by about 1.39 Å, so it doesn't simply lie on the face as that was cut.", "H*, with the layer, moves an atom of the slab by about 0.96 Å, so it doesn't simply lie on the face as that was cut.", "The top, with the layer, moves an atom of the slab by about 1.01 Å, so it doesn't simply lie on the face as that was cut."]}, "run_times": ["a search for a fragment's layers with the learned potential PET-MAD (102 atoms): 2,400 s on 16 vCPUs (AMD EPYC).", "anneals by molecular dynamics, and relaxations with a learned potential, and not DFT (91 atoms): 99 s on one shared H100.", "relaxations with a learned potential, and not DFT (91 atoms): 2 s on one shared H100.", "rev-vdW-DF2 relaxation of a slab in our DFT code, 5 runs (91 atoms): 82 to 229 s each on 16 vCPUs (AMD EPYC, Intel Xeon).", "rev-vdW-DF2 single point on a slab in our DFT code, with a search for lower electronic states, 4 runs (91 to 96 atoms): 32 to 467 s each on 16 vCPUs (AMD EPYC, Intel Xeon).", "a search for a fragment's poses with the learned potential PET-MAD (89 atoms): 430 s on 16 vCPUs (AMD EPYC).", "a search for a step's saddles with the learned potential PET-MAD, 2 runs (89 to 96 atoms): 1,143 to 2,414 s each on 16 vCPUs (AMD EPYC).", "a search for a fragment's poses among spectators with the learned potential PET-MAD (96 atoms): 626 s on 16 vCPUs (AMD EPYC).", "rev-vdW-DF2 search for a saddle and its ends in our DFT code, with the learned potential PET-MAD choosing the steps (96 atoms): 706 s on 16 vCPUs (AMD EPYC).", "r²SCAN+rVV10 single point on a slab in our DFT code, with a search for lower electronic states, 2 runs (91 to 96 atoms): 152 to 224 s each on 16 vCPUs (AMD EPYC, Intel Xeon).", "optB88-vdW single point on a slab in our DFT code, with a search for lower electronic states, 2 runs (91 to 96 atoms): 67 to 70 s each on 16 vCPUs (AMD EPYC).", "RPBE single point on a slab in our DFT code, with a search for lower electronic states, 2 runs (91 to 96 atoms): 31 to 124 s each on 16 vCPUs (AMD EPYC, Intel Xeon).", "rev-vdW-DF2 force constants of an adsorbate by finite differences in our DFT code (96 atoms): 395 s on 16 vCPUs (AMD EPYC)."]}